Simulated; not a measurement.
{"formula": "LaAgO3", "space_group": "Pbcm", "property": "dielectric response", "method": {"name": "r²SCAN perturbation theory, at 0 K", "program": "dft", "known_error": "In our tests against measurements, in r²SCAN, electronic permittivities over 5, in transition metals' compounds, were typically 16% too high (12 crystals), and static ones under 20 in those compounds were 13% off (10, mostly measured at room temperature)."}, "notes": ["The indices and the reflectance, at normal incidence, hold well below the gap and above the vibrations, and the polarisability is by Clausius and Mossotti's relation. A single permittivity is a mean over directions, and the single index and the reflectance follow from the mean electronic permittivity. The principal indices are listed lowest first, and the birefringence is their spread.", "Tensors have x along a and y in the plane of a and b, and a Born tensor is that of the atom at its site's listed position, with a row for each direction of the field. An element's sites are numbered in the structure's order.", "The listed frequencies are harmonic, at Γ and transverse, with each degenerate set given once. Stability away from Γ wasn't calculated.", "The remaining notes are on the crystal's structure and ground state.", "In our tests on oxides and fluorides of Cu or Ag that is beyond divalent, the gap in r²SCAN was typically 45 to 65% narrower than HSE06's, which may itself be too wide."], "caution": "Some of these results are doubtful; see the notes after them.", "values": {"static_permittivity": 14.4, "electronic_permittivity": 6.04, "ionic_permittivity": 8.38, "refractive_index": 2.46, "principal_refractive_indices": [2.168, 2.4, 2.765], "birefringence": 0.597, "reflectance_below_the_gap": 0.178, "electronic_polarisability_Å3_per_formula_unit": 11.2, "static_permittivity_tensor": [[13.2, 0, 0], [0, 14.0, 0], [0, 0, 16.0]], "electronic_permittivity_tensor": [[4.7, 0, 0], [0, 5.76, 0], [0, 0, 7.65]], "born_charges_e": [{"site": "Ag", "mean": 1.89, "tensor": [[0.8, -0.62, 0], [-1.19, 1.77, 0], [0, 0, 3.11]]}, {"site": "La", "mean": 4.44, "tensor": [[4.41, 0.85, 0], [-0.01, 4.46, 0], [0, 0, 4.44]]}, {"site": "O1", "mean": -1.67, "tensor": [[-1.0, 0, 0], [0, -1.8, 0.39], [0, 0.76, -2.21]]}, {"site": "O2", "mean": -2.33, "tensor": [[-2.11, -0.04, 0.33], [0.4, -2.21, -0.44], [0.71, -0.61, -2.67]]}], "infrared_active_frequencies_cm-1": [60, 105, 120, 128, 149, 162, 195, 216, 243, 261, 278, 335, 340, 429, 433, 465, 524, 567, 590, 599, 622], "permittivity_that_each_adds": [0.01, 0.11, 1.13, 0.14, 1.01, 1.4, 0.06, 0.71, 0.0, 0.32, 1.39, 0.16, 0.47, 0.18, 0.04, 0.02, 0.46, 0.45, 0.07, 0.16, 0.09], "other_optical_frequencies_cm-1": [65, 74, 79, 98, 116, 118, 119, 128, 133, 154, 175, 178, 179, 180, 183, 242, 288, 300, 312, 319, 322, 323, 362, 367, 371, 380, 399, 401, 446, 542, 543, 565, 575, 589, 621, 644], "highest_polar_longitudinal_frequency_cm-1": 648}, "structure": {"cell": {"a": 4.018, "b": 13.094, "c": 5.7}, "sites": [["Ag", "4d", 0.0773, 0.1721, 0.25], ["La", "4d", 0.2623, 0.9182, 0.25], ["O", "4c", 0.8305, 0.25, 0], ["O", "8e", 0.255, 0.0796, 0.0068]], "relaxed_in": "r²SCAN", "starting_structure": "a calculated one from the Open Quantum Materials Database"}, "ground_state": {"method": "r²SCAN", "program": "dft", "energy_above_hull_meV_per_atom": 0, "magnetic_order": "none"}, "notes_on_the_results": {"notes": ["The k-mesh may be coarse for the vibrations. It wasn't refined further, since a small error in their forces would change the static permittivity by under 4%.", "Of the 8.38 that the ions add to the mean permittivity, 1.40 comes from the vibration at 162 cm⁻¹ (kinetic energy 47% La, 40% Ag and 13% O), 1.39 from that at 278 cm⁻¹ (87% O) and 1.13 from that at 120 cm⁻¹ (50% Ag and 46% La). The lowest vibration that adds 0.1 or more is at 105 cm⁻¹ (66% La, 17% O and 16% Ag), and adds 0.11. The polar vibrations' mean frequency, weighted by what each adds and taken over inverse squares, is 184 cm⁻¹.", "The lowest optical vibration's kinetic energy is 72% La, 16% Ag and 12% O, and the highest one's 85% O and 15% Ag.", "The structure's symmetry forbids piezoelectricity.", "The remaining notes are on the crystal's structure and ground state.", "Learned potentials relaxed some other structures of this formula and put them higher, and DFT didn't calculate them, so one may still be lower."]}, "run_times": {"this_property": ["r²SCAN DFPT Γ-point phonons, permittivity and Born charges with their ground state (20 atoms, 48 k-points, further k-points of its own for the field's response): 73 s on 16 vCPUs (AMD EPYC)."]}}